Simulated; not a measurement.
{"formula": "MgZn2MoN4", "space_group": "I-42m", "property": "refractive index and optical absorption", "method": {"name": "r²SCAN by independent particles, moved to HSE06's gap, without excitons, local fields, phonons or spin–orbit coupling", "program": "dft", "known_error": "In our tests on 54 crystals with direct gaps over 1.2 eV, it missed the refractive index measured below the gap by 3% on average, while Abbe numbers were about a quarter too high, and absorption near the edge was often only half the measured."}, "notes": ["The onsets share the error of HSE06's gap. In our tests on 150 semiconductors to which it gave 1 to 4 eV, HSE06 missed the measured gap by 0.3 eV on average, and was up to about 1 eV too narrow in ionic ones.", "Coordinates of k are in the reciprocal axes of the conventional cell.", "The remaining notes are on the crystal's structure and ground state.", "The gap in r²SCAN is typically 20 to 30% too narrow, by our tests."], "values": {"refractive_index_at_long_wavelengths": 2.51, "electronic_permittivity": 6.32, "refractive_index_at_589_nm": 2.66, "refractive_index_at_589_nm_by_polarisation": {"across c": 2.61, "along c": 2.75}, "birefringence_at_long_wavelengths": 0.115, "birefringence_at_589_nm": 0.142, "abbe_number": 13, "onset_of_direct_absorption_at_1_per_μm_eV": 2.97, "onset_above_band_gap_eV": 0.06, "onset_of_direct_absorption_at_10_per_μm_eV": 3.83, "direct_absorption_at_589_nm_per_μm": 0, "efficiency_of_an_ideal_solar_cell_0.5_μm_thick_by_direct_absorption_percent": 4.7}, "structure": {"cell": {"a": 4.69, "c": 8.945}, "sites": [["Mg", "2a", 0, 0, 0], ["Zn", "4d", 0, 0.5, 0.25], ["Mo", "2b", 0, 0, 0.5], ["N", "8i", 0.23, 0.23, 0.3803]], "relaxed_in": "r²SCAN", "starting_structure": "a calculated one from the Alexandria database"}, "ground_state": {"method": "r²SCAN", "program": "dft", "energy_above_hull_meV_per_atom": 12, "magnetic_order": "none"}, "notes_on_the_results": {"notes": ["Every transition is moved up by 0.89 eV, which makes the least direct gap 2.91 eV, as in HSE06. That is also its band gap.", "The transition across r²SCAN's least direct gap, at the zone-boundary point k = (0, 0, 1), is weak: its Kane energy 2|p|²/m is 0.96 eV, as a mean over polarisations (1.4 across c and 0.00 along c). That is summed over the 2 transitions within about 0.03 eV of the lowest. The first transition at that point whose mean Kane energy is 1 eV or more lies 1.52 eV higher.", "Some polarisation reaches 1 per μm at 2.94 eV, and at 3.30 eV all of them do, a spread of 0.36 eV. By axis, it is first reached at 2.94 eV across c and 3.30 eV along c.", "Up to 10 eV, the mean ε₂, smoothed by 0.1 eV, has peaks of 11 at 4.6 eV, 10 at 6.6 eV and 8.2 at 7.7 eV.", "Sunlight (AM1.5G) offers 2.4 mA/cm² above the band gap of 2.91 eV, of which a film 500 nm thick on a mirror, with no reflection at its front, absorbs 2.0. With only the radiative loss of a perfect absorber with that gap, a film's efficiency would be 4.7%."]}, "run_times": {"this_property": ["HSE06 single point with band energies (8 atoms, 5×5×5 k-mesh, bands at 4 k-points): 23 s on 16 vCPUs (AMD EPYC).", "r²SCAN single point with independent-particle optics, 2 runs (8 atoms, 200 k-points): 10 s (1 k-point for the optics, 17 empty bands) and 1.8 min (28 empty bands, k·p interpolation between the k-points) on 4 vCPUs (AMD EPYC).", "Together these used 14 vCPU-minutes."]}}